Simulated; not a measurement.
{"material": "CdI₂-type ZnBr₂ on PtSe₂, antiparallel", "series": ["One layer on PtSe₂, antiparallel, on a common lattice: the upper layer changes", "CdI₂-type ZnBr₂ on one layer, antiparallel, on a common lattice: the lower layer changes"], "method": "Plane-wave PAW DFT in VASP, with static nuclei and a dipole correction, for a free-standing stack. It's relaxed in r²SCAN+rVV10 at 480 eV and 12×12 k-points, and again in each of rev-vdW-DF2, optB86b-vdW and LDA, on that method's own lattice. The layers are strained to one lattice, at which their tensions cancel, so there is no moiré. HSE06-D3(BJ) gives single points on the r²SCAN+rVV10 structures, at 350 eV and 9×9 k-points. Levels are generalised Kohn–Sham ones, on the mesh and the lines of symmetry, or for HSE06 on its mesh and at the main method's edges and valleys. Spin–orbit coupling is left out unless it's named, and starts with spin were tried in r²SCAN+rVV10. Each layer's type of structure is assumed, and it may never have been made in that form. The whole upper layer is shifted along the cell's long diagonal, and at each shift only its mean place in the plane is held. Each stacking keeps its symmetry, which in the hollows is threefold. Barriers and stresses are read from a Fourier series through those energies and slopes. Real bilayers switch by moving their walls, so the barrier gives no coercive field. The FFT grids are set by hand, so that compared runs share them, and VASP warns wherever one is under its accurate size.", "definitions": "In the eclipsed stacking the facing anions lie over each other, and the hollow ones are a third and two thirds of the cell's long diagonal from it. A stacking's letters are its planes' sites from the bottom, with capitals for the anions and a space between layers. Two layers are parallel if the sites run the same way from the first plane of each to its second. The binding energy is against the layers alone on the same lattice, per area of one interface, and a spacing is between the facing planes of atoms. The potential's step is the electrostatic potential in the vacuum above less that below, and so is positive where the dipole points up. An electron's vacuum level is that much higher below than above. The polarisation is the dipole per area, which is ε₀ times the step. The moved electrons are those that cross the middle of a gap as the layers are put together.", "known_errors": ["Against measurements, r²SCAN+rVV10's mean absolute error, as a share of their mean, is 16% for the steps of BN's and four dichalcogenides' parallel stacks of 2 to 6 layers (chiefly Wang et al., arXiv:2108.07659, and Cao et al., arXiv:2407.20303; 14 values, mostly too low; 18% in changes between like cases, with 13 of 16 the right way; mark met); 2.8% for a BN bilayer's steps up to 1.7 GPa (arXiv:2609.30491; 5 values, mostly too high; 13% in changes between like cases, with 10 of 10 the right way; mark met); 6% for the splittings at K between the layers of WSe₂ (2 values; 36% in changes between like cases, with 1 of 1 the right way; mark met); 7% for bilayers' shear modes (10 values, mostly too low; 29% in changes between like cases, with 4 of 4 the right way; mark met); 6% for their breathing modes (7 values, mostly too low; 48% in changes between like cases, with 5 of 5 the right way; mark met); 51% for a shear wall's width in WS₂ (Weston et al., arXiv:1911.12664, who don't define it; 1 value, too high; mark missed); 0.3% for hexagonal layers' lattice constants, against their bulk crystals' (11 values, mostly too high; 2.2% in changes between like cases, with 53 of 53 the right way; mark met); 1.6% for the distances between layers' middles, against their bulk crystals' (13 values, mostly too high; 3.4% in changes between like cases, with 67 of 67 the right way; mark met). The marks are our own, and were set beforehand.", "Barriers and binding energies weren't checked against measurements. In an early sample of these bilayers, the bridge's energy differs from the RPA's by 6% (40 cases, and 30% at worst) in r²SCAN+rVV10, and by 77% (40 cases, mostly above, and 124% at worst) in HSE06-D3(BJ). Neither the RPA nor HSE06-D3(BJ) has its own spacings, on which that energy depends steeply.", "The LDA has no long-range dispersion. Its binding energies in an early sample of bilayers differ from r²SCAN+rVV10's by 34% (144 cases, mostly below, and 50% at worst).", "In an early sample, Quantum ESPRESSO differs from VASP by 7% (47 cases, mostly below, and at worst −9.9 against +1.9 mV) in the step, and 11% (56 cases, mostly below, and 18% at worst) in the bridge's energy. Each such percentage is the sum of the differences' sizes over the sum of the values'. A later case can differ by more than the sample's worst.", "A Janus layer's own step differs between the codes through Quantum ESPRESSO's potentials, which were made for PBE. In one MoSSe layer its step is 11% under VASP's with PseudoDojo's and 5% over with SG15's, while harder potentials move VASP's by under 2%.", "Band edges and gaps weren't checked against measurements. These methods' gaps, HSE06's included, are usually under a free layer's quasiparticle gap."], "layers_from_the_bottom": [{"layer": "PtSe₂", "structure": "octahedral (T)", "r²SCAN+rVV10": {"own_lattice_constant_A": 3.687, "strain_percent": 0.36, "size_of_its_own_step_V": 0.0}}, {"layer": "CdI₂-type ZnBr₂", "structure": "octahedral (T)", "r²SCAN+rVV10": {"own_lattice_constant_A": 3.724, "strain_percent": -0.63, "size_of_its_own_step_V": 0.0}}], "symmetry": "The two hollow stackings aren't related by symmetry, so they can differ in energy, and their dipoles needn't be opposite.", "lattice_constant_A": {"r²SCAN+rVV10": 3.701, "rev-vdW-DF2": 3.725, "optB86b-vdW": 3.719, "LDA": 3.669}, "binding_energy_in_the_lower_hollow_meV_per_A2": {"r²SCAN+rVV10": 14.94, "LDA": 9.21}, "stackings": {"first hollow": {"sites": "AbC AcB", "spacing_A": {"r²SCAN+rVV10": 3.244, "rev-vdW-DF2": 3.151, "optB86b-vdW": 3.155, "LDA": 3.031}, "potential's_step_mV": {"r²SCAN+rVV10": 213.8, "rev-vdW-DF2": 245.9, "optB86b-vdW": 241.8, "LDA": 298.6, "HSE06-D3(BJ)": 181.9}, "upward_force_left_on_the_upper_layer_eV_per_A_per_cell": {"HSE06-D3(BJ)": -0.083}, "electrons_moved_up_1e12_per_cm2": {"r²SCAN+rVV10": [-5.67]}, "shear_mode_of_rigid_layers_per_cm": {"r²SCAN+rVV10": 13.0, "optB86b-vdW": 13.8, "LDA": 14.5}, "breathing_mode_of_rigid_layers_per_cm": {"r²SCAN+rVV10": 25.1, "rev-vdW-DF2": 25.5, "optB86b-vdW": 25.7, "LDA": 25.6}, "gap_eV": {"r²SCAN+rVV10": 1.606, "rev-vdW-DF2": 1.343, "rev-vdW-DF2 with spin–orbit coupling": 1.148, "optB86b-vdW": 1.357, "LDA": 1.384, "HSE06": 1.956}, "valence_and_conduction_edges_against_the_vacuum_above_eV": {"r²SCAN+rVV10": [-5.784, -4.178], "rev-vdW-DF2": [-5.657, -4.314], "rev-vdW-DF2 with spin–orbit coupling": [-5.46, -4.312], "optB86b-vdW": [-5.61, -4.253], "LDA": [-5.597, -4.213], "HSE06": [-5.949, -3.993]}, "their_places": {"r²SCAN+rVV10": ["0.10 of the way from Γ to K, with 100% and 0% on the layers from the bottom", "0.44 of the way from Γ to M, with 98% and 2% on the layers from the bottom"], "rev-vdW-DF2 with spin–orbit coupling": ["Γ, with 100% and 0% on the layers from the bottom", "0.44 of the way from Γ to M, with 97% and 3% on the layers from the bottom"], "HSE06": ["Γ, with 100% and 0% on the layers from the bottom", "0.44 of the way from Γ to M, with 98% and 2% on the layers from the bottom"]}}, "second hollow": {"sites": "AbC BaC", "energy_over_the_first_hollow_meV_per_cell": {"r²SCAN+rVV10": -4.21, "LDA": -5.16, "HSE06-D3(BJ)": -1.91}, "spacing_A": {"r²SCAN+rVV10": 3.245, "rev-vdW-DF2": 3.182, "optB86b-vdW": 3.186, "LDA": 3.055}, "potential's_step_mV": {"r²SCAN+rVV10": 141.2, "rev-vdW-DF2": 147.4, "optB86b-vdW": 147.2, "LDA": 167.8, "HSE06-D3(BJ)": 117.9}, "upward_force_left_on_the_upper_layer_eV_per_A_per_cell": {"HSE06-D3(BJ)": -0.081}, "electrons_moved_up_1e12_per_cm2": {"r²SCAN+rVV10": [-3.63]}, "shear_mode_of_rigid_layers_per_cm": {"r²SCAN+rVV10": 13.4, "optB86b-vdW": 13.4, "LDA": 14.4}, "breathing_mode_of_rigid_layers_per_cm": {"r²SCAN+rVV10": 26.5, "rev-vdW-DF2": 26.4, "optB86b-vdW": 26.4, "LDA": 27.5}, "gap_eV": {"r²SCAN+rVV10": 1.608, "rev-vdW-DF2": 1.342, "rev-vdW-DF2 with spin–orbit coupling": 1.149, "optB86b-vdW": 1.357, "LDA": 1.4, "HSE06": 1.958}, "valence_and_conduction_edges_against_the_vacuum_above_eV": {"r²SCAN+rVV10": [-5.852, -4.244], "rev-vdW-DF2": [-5.747, -4.405], "rev-vdW-DF2 with spin–orbit coupling": [-5.552, -4.402], "optB86b-vdW": [-5.697, -4.341], "LDA": [-5.732, -4.332], "HSE06": [-6.009, -4.052]}, "their_places": {"r²SCAN+rVV10": ["0.10 of the way from Γ to K, with 100% and 0% on the layers from the bottom", "0.44 of the way from Γ to M, with 98% and 2% on the layers from the bottom"], "rev-vdW-DF2 with spin–orbit coupling": ["Γ, with 100% and 0% on the layers from the bottom", "0.44 of the way from Γ to M, with 97% and 3% on the layers from the bottom"], "HSE06": ["Γ, with 100% and 0% on the layers from the bottom", "0.44 of the way from Γ to M, with 98% and 2% on the layers from the bottom"]}}, "bridge": {"sites": "midway between the hollows", "energy_over_the_first_hollow_meV_per_cell": {"r²SCAN+rVV10": 10.56, "LDA": 10.64, "HSE06-D3(BJ)": 19.35}, "spacing_A": {"r²SCAN+rVV10": 3.36, "LDA": 3.175}, "potential's_step_mV": {"r²SCAN+rVV10": 157.4, "LDA": 200.9, "HSE06-D3(BJ)": 132.9}, "upward_force_left_on_the_upper_layer_eV_per_A_per_cell": {"HSE06-D3(BJ)": -0.081}}, "eclipsed": {"sites": "AbC CbA", "energy_over_the_first_hollow_meV_per_cell": {"r²SCAN+rVV10": 59.07, "LDA": 49.51, "HSE06-D3(BJ)": 96.15}, "spacing_A": {"r²SCAN+rVV10": 3.859, "rev-vdW-DF2": 3.783, "optB86b-vdW": 3.775, "LDA": 3.725}, "potential's_step_mV": {"r²SCAN+rVV10": 83.4, "rev-vdW-DF2": 106.7, "optB86b-vdW": 108.5, "LDA": 108.8, "HSE06-D3(BJ)": 70.2}, "upward_force_left_on_the_upper_layer_eV_per_A_per_cell": {"HSE06-D3(BJ)": -0.073}}}, "sliding_between_the_hollows": {"change_in_the_step_from_the_first_to_the_second_mV": {"r²SCAN+rVV10": -72.6, "rev-vdW-DF2": -98.5, "optB86b-vdW": -94.6, "LDA": -130.8, "HSE06-D3(BJ)": -64.0}, "half_the_change_in_polarisation_pC_per_m": {"r²SCAN+rVV10": 0.321, "rev-vdW-DF2": 0.436, "optB86b-vdW": 0.419, "LDA": 0.579, "HSE06-D3(BJ)": 0.283}, "methods_agree_on_that_change's_sign": "yes", "methods_agree_on_the_lower_hollow": "yes", "barrier_from_the_lower_hollow_meV_per_cell": {"r²SCAN+rVV10": 14.93, "LDA": 16.12}, "barrier_from_the_lower_hollow_meV_per_A2": {"r²SCAN+rVV10": 1.259, "LDA": 1.383}, "barrier_from_the_higher_hollow_meV_per_cell": {"r²SCAN+rVV10": 10.72, "LDA": 10.96}, "largest_shear_stress_out_of_the_lower_hollow_MPa": {"r²SCAN+rVV10": 275.0, "LDA": 295.0}}, "r²SCAN+rVV10_along_the_long_diagonal": {"shift_from_the_eclipsed_stacking_A": [0.0, 1.068, 2.137, 2.671, 3.205, 3.739, 4.273, 5.341], "energy_meV_per_cell": [59.07, 36.88, 0.0, 6.76, 10.56, 3.46, -4.21, 35.45], "spacing_A": [3.859, 3.598, 3.244, 3.308, 3.36, 3.307, 3.245, 3.589], "potential's_step_mV": [83.4, 123.3, 213.8, 188.8, 157.4, 140.3, 141.2, 112.3]}, "r²SCAN+rVV10_structure_in_the_second_hollow": {"cell_A": [[3.2048, -1.8503, 0.0], [3.2048, 1.8503, 0.0], [0.0, 0.0, 23.0]], "fractional_positions": {"Se": "0.0000 0.0000 0.3074; 0.6667 0.6667 0.4221", "Pt": "0.3333 0.3333 0.3648", "Br": "0.3333 0.3333 0.5632; 0.6667 0.6667 0.6926", "Zn": "0.0000 0.0000 0.6279"}}, "run_times": ["r²SCAN+rVV10 relaxation in VASP, 15 runs (3 to 6 atoms): 47 to 925 s each on 8 vCPUs (AMD EPYC, Intel Xeon).", "r²SCAN+rVV10 relaxation in VASP, 5 runs (6 atoms): 693 to 1,032 s each on 16 vCPUs (AMD EPYC).", "r²SCAN+rVV10 single point and bands in VASP, 2 runs (6 atoms): 193 to 323 s each on 16 vCPUs (AMD EPYC, Intel Xeon).", "r²SCAN+rVV10 single points in VASP, 2 runs (6 atoms): 800 to 1,019 s each on 8 vCPUs (AMD EPYC, Intel Xeon).", "rev-vdW-DF2 relaxation in VASP, 18 runs (3 to 6 atoms): 46 to 773 s each on 8 vCPUs (AMD EPYC, Intel Xeon).", "rev-vdW-DF2 single point and bands in VASP, 2 runs (6 atoms): 110 to 149 s each on 16 vCPUs (AMD EPYC).", "rev-vdW-DF2 single point and bands with spin–orbit coupling in VASP, 2 runs (6 atoms): 330 to 422 s each on 32 vCPUs (AMD EPYC).", "rev-vdW-DF2 single points in VASP, 2 runs (6 atoms): 434 to 622 s each on 8 vCPUs (AMD EPYC).", "optB86b-vdW relaxation in VASP, 18 runs (3 to 6 atoms): 47 to 1,062 s each on 8 vCPUs (AMD EPYC, Intel Xeon).", "optB86b-vdW single point and bands in VASP, 2 runs (6 atoms): 105 to 106 s each on 16 vCPUs (AMD EPYC, Intel Xeon).", "optB86b-vdW single points in VASP, 2 runs (6 atoms): 467 to 628 s each on 8 vCPUs (AMD EPYC).", "LDA relaxation in VASP, 18 runs (3 to 6 atoms): 24 to 1,087 s each on 8 vCPUs (AMD EPYC, Intel Xeon).", "LDA single point and bands in VASP, 2 runs (6 atoms): 77 to 218 s each on 16 vCPUs (AMD EPYC).", "LDA single points in VASP, 2 runs (6 atoms): 324 to 343 s each on 8 vCPUs (AMD EPYC).", "HSE06-D3(BJ) single point in VASP, 4 runs (6 atoms): 708 to 8,080 s each on 32 vCPUs (AMD EPYC).", "r²SCAN+rVV10 single points with spin in VASP, 2 runs (6 atoms): 687 to 779 s each on 8 vCPUs (AMD EPYC).", "r²SCAN+rVV10 single points of the layers, together and alone, in VASP, 2 runs (6 atoms): 368 to 406 s each on 8 vCPUs (AMD EPYC).", "r²SCAN+rVV10 relaxation in VASP (6 atoms): 370 s on 32 vCPUs (AMD EPYC)."]}